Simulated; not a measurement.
{"formula": "Mg5PdAg4", "space_group": "P4/mmm", "property": "electric field gradients and quadrupole couplings", "method": {"name": "r²SCAN", "program": "our DFT code", "known_error": "In our tests on 74 crystals, 83 quadrupole couplings of various elements lay typically 10% from the measured ones, and within 25% four times in five, though small ones can be far off."}, "notes": ["The gradients are for atoms at rest. Vzz is the tensor's principal value of largest size. A coupling is the size of eQVzz/h, for the isotope's tabulated quadrupole moment Q (Stone, IAEA, INDC(NDS)-0833, 2021). A site's number counts its element's sites in the structure's order.", "The gradient at Pd is what is left of large parts that cancel. In our repeats of gradients over 0.3 × 10²¹ V/m² that passed our other checks, our DFT code's and VASP's sizes differed by over a quarter at 3 of 36 sites of Pd and 12 of 55 of Pt."], "caution": "Some of these results are doubtful; see the notes after them.", "structure": {"cell": {"a": 3.237, "c": 16.768}, "sites": [["Mg", "1a", 0, 0, 0], ["Mg", "2g", 0, 0, 0.2045], ["Mg", "2g", 0, 0, 0.4095], ["Pd", "1d", 0.5, 0.5, 0.5], ["Ag", "2h", 0.5, 0.5, 0.1018], ["Ag", "2h", 0.5, 0.5, 0.3069]], "relaxed_in": "r²SCAN", "starting_structure": "a calculated one from the Alexandria database"}, "values": {"sites": {"Mg1": {"Vzz_1e21_V_per_m2": 0.08, "asymmetry": 0.0, "Vzz_axis": "along c", "isotope": "25Mg", "quadrupole_coupling_size_MHz": 0.369, "highest_NQR_line_MHz": 0.111}, "Mg2": {"Vzz_1e21_V_per_m2": -0.02}, "Mg3": {"Vzz_1e21_V_per_m2": 0.1, "asymmetry": 0.0, "Vzz_axis": "along c (towards a neighbouring Mg)", "isotope": "25Mg", "quadrupole_coupling_size_MHz": 0.503, "highest_NQR_line_MHz": 0.151}, "Pd": {"Vzz_1e21_V_per_m2": 1.18, "asymmetry": 0.0, "isotope": "105Pd", "quadrupole_coupling_size_MHz": 18.8, "highest_NQR_line_MHz": 5.65}, "Ag1": {"Vzz_1e21_V_per_m2": 1.23, "asymmetry": 0.0}, "Ag2": {"Vzz_1e21_V_per_m2": -0.17, "asymmetry": 0.0}}}, "ground_state": {"method": "r²SCAN", "program": "our DFT code", "energy_above_hull_meV_per_atom": 1, "magnetic_order": "none"}, "notes_on_the_results": {"notes": ["At Mg1, a coarser mesh of k-points changes the gradient by 22%.", "At Mg3, a coarser mesh of k-points changes the gradient by 17%.", "At Pd, Ag1 and Ag2, a coarser mesh of k-points may change the gradient by up to a quarter, or by 0.04 × 10²¹ V/m² where it is small.", "At Mg2 the asymmetry comes out as 0.00, with Vzz along c, and 25Mg's coupling and highest NQR line as 0.081 and 0.024 MHz. Only Vzz is given as a value, and it shows only that the gradient is near zero, since in a metal so small a one may be mostly the k-mesh's noise."]}, "run_times": {"this_property": ["Our DFT code, r²SCAN single point with electric field gradients, 2 runs (10 atoms): 10 s (1,176 k-points) and 15 s (2,352 k-points) on 16 vCPUs (AMD EPYC)."]}}